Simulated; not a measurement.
{"formula": "Cr6GaAl", "space_group": "Pm-3", "property": "phonon spectrum", "method": {"name": "harmonic phonons by finite displacements in r²SCAN", "program": "The DFT code for the forces and phonopy 4.13 for the interpolation, with our own scripts for the force constants and sums", "known_error": "In our tests on crystals that r²SCAN makes magnetic metals, the highest optical frequency at Γ, without any longitudinal shift, was typically 4% from the measured one and at worst 19% (12 crystals), but it gave a stable ferromagnet (hcp Co) a large imaginary mode in two programs."}, "notes": ["The force constants are from frozen waves at 4 distinct wavevectors, on a superlattice that is at least 9 Å across.", "Its magnetic state has less symmetry than its space group, as has any distortion that comes with it, which can split modes, and where it makes two kinds of one named point, the softer is listed.", "The electrons are smeared by 0.15 eV, which weakens any anomaly that comes from the Fermi surface.", "On a superlattice under 10 Å across the displacements may be off by 5% or more, since it has few of the long waves on which they rest.", "The sums over the modes are given whether or not the crystal survives to each temperature, and leave out anharmonicity, thermal expansion, the electrons' part and the spins' part.", "The k-points can move a metal's low modes far: in our tests a denser mesh raised one by half in one metal, and made a large imaginary one real in another.", "An instability that the Fermi surface causes between the calculated wavevectors could be missed, as could a weak one to a uniform strain.", "The Debye temperature is that of a Debye spectrum with the same mean frequency, and can lie far from the usual one, which rests on the sound waves.", "The dispersion's lines are in the reciprocal axes of the conventional cell, and run from Γ up to the wave that doubles the primitive cell. A point with * is interpolated, which is least sure for the lowest branches, and can make a real mode imaginary. On a superlattice under 10 Å across, a low mode with * can be off by half or more, as one was in our test of HfVGe. The moments make some equivalent directions unlike. Each line is only one of those, and its indices don't say which.", "The remaining notes are on the crystal's structure and ground state.", "r²SCAN puts the magnetic metals Cr, Fe and Co too low in energy beside many of their compounds, so one that has been made can seem unstable, most of all where that element is among its competing phases.", "r²SCAN can give a metal moments that are too large, or that the real one lacks, and can choose the wrong order.", "r²SCAN's large moments on Cr made several metals' volumes over 5% too large in our tests."], "caution": "The crystal's structure or ground state is in some doubt; see the notes after the results.", "structure": {"cell": {"a": 4.869}, "sites": [["Cr", "6f", 0.2503, 0, 0.5], ["Ga", "1a", 0, 0, 0], ["Al", "1b", 0.5, 0.5, 0.5]], "relaxed_in": "r²SCAN", "starting_structure": "a guess, made by putting other elements into another crystal's structure, and relaxing or resizing it with learned potentials"}, "values": {"has_imaginary_modes": false, "highest_frequency_cm-1": 346, "optical_frequencies_at_gamma_cm-1": [126, 133, 133, 160, 162, 162, 166, 180, 192, 192, 208, 224, 224, 236, 236, 245, 271, 271, 297, 343, 343], "frequencies_at_zone_boundary_cm-1": {"X": [93, 98, 101, 116, 148, 157, 160, 162, 166, 168, 176, 185, 187, 206, 212, 219, 220, 235, 252, 260, 270, 296, 336, 346], "M": [107, 121, 128, 133, 145, 153, 156, 157, 165, 181, 183, 198, 205, 205, 211, 221, 222, 236, 238, 246, 253, 296, 335, 343], "R": [128, 128, 144, 144, 146, 163, 163, 164, 164, 188, 189, 196, 199, 199, 203, 208, 208, 233, 241, 241, 256, 297, 336, 336]}, "dispersion_cm-1": {"(ζ, 0, 0)": {"ζ = 0": [0, 0, 0, 126, 133, 133, 160, 162, 162, 166, 180, 192, 192, 208, 224, 224, 237, 237, 245, 271, 271, 297, 343, 343], "ζ = 1/8*": [27, 30, 48, 126, 131, 135, 160, 162, 163, 168, 179, 189, 194, 206, 220, 223, 234, 240, 245, 269, 270, 297, 342, 344], "ζ = 1/4*": [53, 59, 92, 123, 126, 143, 161, 163, 166, 172, 180, 181, 199, 201, 216, 221, 229, 244, 246, 267, 268, 297, 340, 345], "ζ = 3/8*": [76, 85, 111, 121, 131, 152, 159, 162, 167, 174, 177, 182, 190, 206, 213, 218, 224, 238, 250, 263, 269, 296, 337, 346], "ζ = 1/2": [93, 98, 101, 116, 148, 157, 160, 162, 166, 168, 176, 185, 187, 206, 212, 219, 220, 235, 252, 260, 270, 296, 336, 346]}, "(ζ, ζ, 0)": {"ζ = 0": [0, 0, 0, 126, 133, 133, 160, 162, 162, 166, 180, 192, 192, 208, 224, 224, 237, 237, 245, 271, 271, 297, 343, 343], "ζ = 1/8*": [40, 43, 65, 125, 132, 135, 159, 162, 164, 173, 181, 186, 192, 206, 218, 223, 233, 240, 246, 268, 270, 297, 342, 344], "ζ = 1/4*": [76, 82, 117, 123, 142, 144, 155, 160, 168, 170, 181, 183, 195, 203, 212, 221, 226, 243, 244, 261, 267, 295, 340, 344], "ζ = 3/8*": [102, 113, 120, 136, 142, 150, 159, 161, 168, 174, 182, 193, 197, 203, 207, 216, 227, 238, 242, 252, 261, 295, 337, 343], "ζ = 1/2": [107, 121, 128, 133, 145, 153, 156, 157, 165, 181, 183, 198, 205, 205, 211, 221, 222, 236, 238, 246, 253, 296, 335, 343]}, "(ζ, ζ, ζ)": {"ζ = 0": [0, 0, 0, 126, 133, 133, 160, 162, 162, 166, 180, 192, 192, 208, 224, 224, 237, 237, 245, 271, 271, 297, 343, 343], "ζ = 1/8*": [44, 44, 83, 129, 133, 133, 159, 161, 161, 177, 183, 183, 188, 208, 219, 219, 236, 236, 246, 268, 268, 296, 343, 343], "ζ = 1/4*": [84, 84, 130, 137, 137, 154, 154, 159, 168, 168, 169, 185, 205, 208, 215, 215, 231, 231, 246, 258, 258, 295, 341, 341], "ζ = 3/8*": [114, 114, 142, 144, 144, 153, 153, 162, 162, 177, 184, 196, 208, 208, 209, 220, 220, 230, 242, 245, 245, 298, 338, 338], "ζ = 1/2": [128, 128, 144, 144, 146, 163, 163, 164, 164, 188, 189, 196, 199, 199, 203, 208, 208, 233, 241, 241, 256, 297, 336, 336]}}, "density_of_states": {"bin_width_cm-1": 20, "percent_of_modes": [0, 0, 1, 1, 3, 5, 9, 10, 15, 11, 12, 7, 10, 4, 4, 0, 4, 4]}, "mean_frequency_cm-1": 200, "mean_frequency_by_element_cm-1": {"Cr": 188, "Ga": 171, "Al": 295}, "debye_temperature_of_the_mean_frequency_K": 383, "widest_gap_cm-1": 37, "branch_groups": [{"branches": 21, "range_cm-1": [0, 271], "kinetic_energy_percent": {"Cr": 83, "Ga": 14}}, {"branches": 1, "range_cm-1": [295, 298], "kinetic_energy_percent": {"Al": 69, "Cr": 30}}, {"branches": 2, "range_cm-1": [335, 346], "kinetic_energy_percent": {"Al": 83, "Cr": 17}}], "zero_point_energy_meV_per_atom": 37.1, "vibrational_free_energy_meV_per_atom": {"50 K": 37, "100 K": 35, "200 K": 20, "298 K": -4, "600 K": -122, "1000 K": -337}, "vibrational_entropy_J_per_K_mol_atoms": {"50 K": 1.5, "100 K": 7.4, "200 K": 19.6, "298 K": 28.4, "600 K": 45.1, "1000 K": 57.6}, "isochoric_heat_capacity_J_per_K_mol_atoms": {"50 K": 4.3, "100 K": 13.4, "200 K": 20.9, "298 K": 22.9, "600 K": 24.4, "1000 K": 24.8}, "isochoric_specific_heat_at_298_K_J_per_g_K": 0.449, "mean_on_site_force_constant_N_per_m": {"Cr": 117, "Ga": 133, "Al": 146}, "rms_displacement_along_one_axis_at_298_K_Å": {"Cr": 0.076, "Ga": 0.075, "Al": 0.075}, "rms_displacement_along_one_axis_at_0_K_Å": {"Cr": 0.044, "Ga": 0.04, "Al": 0.049}}, "ground_state": {"method": "r²SCAN", "program": "dft", "energy_above_hull_meV_per_atom": 106, "magnetic_order": "antiferromagnetic"}, "notes_on_the_results": {"notes": ["The zone's boundary is listed only where a wave doubles the cell. The softest mode there has 64% of its kinetic energy on Cr and 36% on Ga, and moves the atoms mostly across the wavevector. Ga moves furthest.", "The forces are those of its calculated antiferromagnetic order at 0 K.", "The remaining notes are on the crystal's structure and ground state.", "In its magnetic order, a distortion strains the crystal by up to 0.4% and shifts atoms by up to 0.09 Å, which is averaged out in the structure that is given."]}, "run_times": {"this_property": ["r²SCAN single point, 42 runs (spin-polarised): from 33 s (8 atoms, 864 k-points) to 4.8 min (16 atoms, 432 k-points) on 16 vCPUs, summing to 1.9 h.", "phonopy, phonon spectrum and thermal properties from given force constants (8 atoms): 2 s on 4 vCPUs (Intel Xeon).", "phonopy, phonon density of states from given force constants (8 atoms): 2 s on 4 vCPUs (Intel Xeon).", "phonopy, phonon dispersion from given force constants (8 atoms): 2 s on 4 vCPUs (Intel Xeon).", "Together these used 30 vCPU-hours."]}}